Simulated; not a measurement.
{"material": "Fm-3m Rh(100) on Fm-3m Co(100)", "family": "joints between two conductors", "design": {"substrate": "Co Fm-3m", "film": "Rh", "fit": 1}, "method": "One abrupt interface between two stoichiometric slabs in vacuum, at 0 K, with the film strained to the substrate. Indices are on the axes of each space group's standard setting. Each crystal was relaxed beforehand in r²SCAN+rVV10 in VASP. The learned potential PET-MAD ranked its faces and endings, and with D3 chose the arrangement, and but for magnetic metals and some other magnets set the film's thinning and inner displacements and each slab's far face, which DFT holds as they are. r²SCAN+rVV10 in our DFT code (PAW, 480 eV, dipole correction) relaxed up to 6 Å on each side of the interface, and the same atoms of each slab alone, for up to three pairs of endings. The values are those of the pair with the highest work of separation less the cost of its two cuts, which is the potential's less what the bare slabs gain in DFT.", "check_against_measurements": {"summary": "The works were compared with published values for 30 pairs. The 6 pairs of solid elements, whose values rest on estimated surface energies, were 0.27 J/m² off (root mean square), but the 24 of a metal on a carbide, nitride or boride, mostly measured as liquid drops and then raised by 28% (the median by which the solid metals' calculated surface energies exceed their liquids' measured surface tensions), were 1.3 J/m² too high on average, and their differences hardly beat predicting none (1.15 against 1.26 J/m²). The work functions of 41 faces, nearly all of elements, were 0.31 eV off, and 0.11 eV too low on average. Works between other compounds, and the distance, are unchecked. About a fifth of the library was added after this comparison: most of its magnets, ordered alloys and semimetals, every crystal of over 24 atoms, and those with Pr, Nd or a noble gas.", "properties": {"work of separation": {"bar": "missed, with an error in a change of 1.18 J/m², against a bar of 0.45 and 1.44 for predicting no change", "least_change_taken_as_resolved": "1.45 J/m²"}, "contact potential": {"bar": "missed, with an error in a change of 0.41 eV, against a bar of 0.30 and 0.82 for predicting no change", "least_change_taken_as_resolved": "0.45 eV"}}}, "warnings": ["Nothing tests how far the two crystals would react in time, or whether this interface could be grown. Other faces, endings or oxygen contents can give very different values."], "substrate": {"formula": "Co", "space_group": "Fm-3m", "lattice_lengths_A": [3.502, 3.502, 3.502], "face": "(100)", "cells_in_the_ending": 1, "outer_planes_before_relaxing": "Co, Co at 1.8 Å", "bare_work_function_eV": 4.47}, "film": {"formula": "Rh", "space_group": "Fm-3m", "lattice_lengths_A": [3.795, 3.795, 3.795], "face": "(100)", "cells_in_the_ending": 1, "outer_planes_before_relaxing": "Rh, Rh at 1.9 Å", "note": "The lattice lengths are the unstrained crystal's, and the bare levels the strained film's.", "bare_work_function_eV": 5.18}, "fit": "4 cells of Rh(100) on 5 of Co(100), with [01-1] along [01-3], in 30.7 Å² and 63 atoms; the film is strained by +3.2% and +3.2% in the plane and −2.7% along its normal", "values": {"work_of_separation_J_per_m2": 4.63, "shortest_distance_across_A": 2.3, "contact_potential_eV": 0.7}, "standard_errors": {}, "definitions": {"work_of_separation_J_per_m2": "The energy to part the interface into two relaxed slabs, with the film still strained.", "shortest_distance_across_A": "The shortest distance between an atom of the substrate and one of the film.", "contact_potential_eV": "The film's work function less the substrate's, on the bare faces that join."}, "search": ["the learned potential PET-MAD, with D3's dispersion, relaxed 32 placings, and has a work of separation of 4.85 J/m² for this one", "the potential has no spin, and was given Ni in place of Co", "in the search, ferromagnetic Co kept its bulk's structure throughout"], "other_endings": [], "bonding": "shortest distance across 2.30 Å (Rh–Co, the film's atom first); contacts within 1.17 times their covalent radii and 0.7 Å of both atoms' shortest: Rh–Co 29.3 per nm² at 2.30–2.62 Å", "structure": {"cell_A": [[2.476, 4.953, 0.0], [-4.953, 2.476, 0.0], [0.0, 0.0, 38.4]], "symbols": "Co Co Co Co Co Co Co Co Co Co Co Co Co Co Co Co Co Co Co Co Co Co Co Co Co Co Co Co Co Co Co Co Co Co Co Rh Rh Rh Rh Rh Rh Rh Rh Rh Rh Rh Rh Rh Rh Rh Rh Rh Rh Rh Rh Rh Rh Rh Rh Rh Rh Rh Rh", "substrate_atoms": 35, "positions_from_the_learned_potential_A": [[-2.48, 2.48, 7.47], [-1.24, 3.71, 9.22], [-2.48, 2.48, 10.97], [-1.24, 3.71, 12.72], [-2.48, 2.48, 14.48], [-1.24, 3.71, 16.23], [-2.48, 2.48, 17.98], [-2.48, 4.95, 7.47], [-1.24, 6.19, 9.22], [-2.48, 4.95, 10.97], [-1.24, 6.19, 12.72], [-2.48, 4.95, 14.48], [-1.24, 6.19, 16.23], [-2.48, 4.95, 17.98], [0.0, 0.0, 7.47], [-3.71, 3.71, 9.22], [0.0, 0.0, 10.97], [-3.71, 3.71, 12.72], [0.0, 0.0, 14.48], [-3.71, 3.71, 16.23], [0.0, 0.0, 17.98], [0.0, 2.48, 7.47], [1.24, 3.71, 9.22], [0.0, 2.48, 10.97], [1.24, 3.71, 12.72], [0.0, 2.48, 14.48], [1.24, 3.71, 16.23], [0.0, 2.48, 17.98], [0.0, 4.95, 7.47], [-1.24, 1.24, 9.22], [0.0, 4.95, 10.97], [-1.24, 1.24, 12.72], [0.0, 4.95, 14.48], [-1.24, 1.24, 16.23], [0.0, 4.95, 17.98], [-1.23, 4.95, 30.93], [-3.09, 4.33, 29.2], [0.01, 1.24, 27.36], [-3.08, 4.33, 25.52], [0.01, 1.24, 23.68], [-3.11, 4.37, 21.83], [0.01, 1.24, 20.07], [-2.46, 2.47, 30.93], [-1.85, 6.81, 29.2], [1.25, 3.71, 27.36], [-1.85, 6.81, 25.52], [1.25, 3.71, 23.7], [-1.89, 6.78, 21.83], [1.24, 3.71, 19.88], [1.25, 3.71, 30.93], [-0.61, 3.09, 29.2], [-2.47, 2.48, 27.36], [-0.61, 3.09, 25.52], [-2.46, 2.47, 23.67], [-0.57, 3.12, 21.83], [-2.47, 2.47, 20.21], [0.01, 1.23, 30.93], [0.63, 5.57, 29.2], [-1.23, 4.95, 27.36], [0.63, 5.57, 25.52], [-1.23, 4.95, 23.68], [0.65, 5.52, 21.83], [-1.23, 4.95, 20.07]], "relaxed_positions_A": [[-2.48, 2.48, 7.47], [-1.24, 3.71, 9.22], [-2.48, 2.48, 10.97], [-1.24, 3.71, 12.72], [-2.48, 2.48, 14.49], [-1.22, 3.74, 16.21], [-2.48, 2.48, 17.78], [-2.48, 4.95, 7.47], [-1.24, 6.19, 9.22], [-2.48, 4.95, 10.97], [-1.24, 6.19, 12.72], [-2.48, 4.95, 14.47], [-1.25, 6.16, 16.21], [-2.53, 4.9, 17.99], [0.0, 0.0, 7.47], [-3.71, 3.71, 9.22], [0.0, 0.0, 10.97], [-3.71, 3.71, 12.72], [0.0, -0.01, 14.47], [-3.74, 3.73, 16.21], [0.05, -0.06, 17.99], [0.0, 2.48, 7.47], [1.24, 3.71, 9.22], [0.0, 2.48, 10.97], [1.24, 3.71, 12.72], [-0.0, 2.48, 14.47], [1.24, 3.71, 16.24], [-0.06, 2.53, 18.0], [0.0, 4.95, 7.47], [-1.24, 1.24, 9.22], [0.0, 4.95, 10.97], [-1.24, 1.24, 12.72], [0.01, 4.96, 14.47], [-1.21, 1.22, 16.21], [0.06, 5.0, 17.99], [-1.23, 4.94, 30.93], [-3.09, 4.32, 29.21], [0.01, 1.23, 27.36], [-3.09, 4.32, 25.52], [0.01, 1.23, 23.68], [-3.11, 4.33, 21.84], [0.01, 1.23, 20.06], [-2.47, 2.46, 30.93], [-1.85, 6.8, 29.21], [1.25, 3.71, 27.36], [-1.85, 6.8, 25.52], [1.25, 3.71, 23.68], [-1.86, 6.78, 21.84], [1.25, 3.71, 19.93], [1.25, 3.7, 30.93], [-0.61, 3.08, 29.21], [-2.47, 2.47, 27.36], [-0.61, 3.09, 25.52], [-2.47, 2.47, 23.68], [-0.6, 3.11, 21.84], [-2.47, 2.47, 20.09], [0.01, 1.23, 30.93], [0.63, 5.56, 29.21], [-1.23, 4.94, 27.36], [0.63, 5.56, 25.52], [-1.23, 4.94, 23.68], [0.65, 5.55, 21.84], [-1.23, 4.94, 20.06]], "largest_force_eV_per_A": 0.045}, "run_times": ["structure search with the learned potential PET-MAD and D3 (63 atoms): 104 s on 16 vCPUs (AMD EPYC).", "r²SCAN+rVV10 relaxation of a slab in our DFT code, 3 runs (28 to 63 atoms): 23 to 1,007 s each on 16 vCPUs (AMD EPYC).", "r²SCAN+rVV10 single point of a slab in our DFT code, 3 runs (28 to 63 atoms): 23 to 588 s each on 16 vCPUs (AMD EPYC)."]}